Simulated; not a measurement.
{"formula": "SrPtAu11", "space_group": "C2/m", "property": "Mössbauer parameters", "of": {"nucleus": "197Au"}, "method": {"name": "r²SCAN", "program": "dft", "known_error": "Those of linear gold(I) were 11 to 38% too small, and those of square-planar gold(III) up to 1.9 mm/s off, most of all where the measured one is near zero."}, "notes": ["Spin–orbit coupling is left out, which can move the gradients at and beside Pt and Au. In our tests it moved some heavy elements' by next to nothing, and Bi's in Bi₂Se₃ by over half.", "Where the asymmetry is near 1, the signs and Vzz's axis say little."], "values": {"sites": {"Au1": {"isomer_shift_mm_per_s": null, "quadrupole_splitting_mm_per_s": -2.6, "Vzz_1e21_V_per_m2": -23.7, "asymmetry": 0.43, "Vzz_axis": "at 43° to its shortest bond (to Au)"}, "Au2": {"isomer_shift_mm_per_s": null, "quadrupole_splitting_mm_per_s": -2.16, "Vzz_1e21_V_per_m2": -17.9, "asymmetry": 0.92, "Vzz_axis": "at 39° to its shortest bond (to Au)"}, "Au3": {"isomer_shift_mm_per_s": null, "quadrupole_splitting_mm_per_s": -2.58, "Vzz_1e21_V_per_m2": -24.2, "asymmetry": 0.18, "Vzz_axis": "at 34° to its shortest bond (to Au)"}, "Au4": {"isomer_shift_mm_per_s": null, "quadrupole_splitting_mm_per_s": -1.59, "Vzz_1e21_V_per_m2": -14.0, "asymmetry": 0.68, "Vzz_axis": "at 27° to its shortest bond (to Pt)"}}}, "structure": {"cell": {"a": 5.692, "b": 13.256, "c": 7.13, "beta": 111.84}, "sites": [["Sr", "2a", 0, 0, 0], ["Pt", "2c", 0, 0, 0.5], ["Au", "2d", 0, 0.5, 0.5], ["Au", "4e", 0.25, 0.25, 0], ["Au", "8j", 0.1095, 0.3917, 0.2179], ["Au", "8j", 0.1542, 0.1729, 0.3504]], "relaxed_in": "r²SCAN", "starting_structure": "a calculated one from the Alexandria database"}, "ground_state": {"method": "r²SCAN", "program": "dft", "energy_above_hull_meV_per_atom": 12, "magnetic_order": "none"}, "notes_on_the_results": {"notes": ["The parameters are for atoms at rest. Velocities are for the γ ray of 77.3 keV. The splitting has the sign of eQVzz, for the ground level's tabulated quadrupole moment Q of +547 mb (Stone, IAEA, INDC(NDS)-0833, 2021). A site's number counts its element's sites in the structure's order.", "At Au1 the isomer shift comes out as +0.39 mm/s.", "At Au2 the isomer shift comes out as +0.28 mm/s.", "At Au3 the isomer shift comes out as +0.70 mm/s.", "At Au4 the isomer shift comes out as +0.28 mm/s.", "By Löwdin's projections in the DFT code, Au1's d orbitals hold 9.72 electrons, and dxy + dx²−y² − (dxz + dyz)/2 − dz² is +0.04, with z along the axis of Vzz; Au2's d orbitals hold 9.73 electrons, and dxy + dx²−y² − (dxz + dyz)/2 − dz² is +0.03, with z along the axis of Vzz; Au3's d orbitals hold 9.74 electrons, and dxy + dx²−y² − (dxz + dyz)/2 − dz² is +0.04, with z along the axis of Vzz. These counts move charge from anions to cations, so they compare only between sites with like neighbours, and to about 0.03 electron. A positive imbalance makes Vzz more positive, but uneven p orbitals, which aren't counted, often outweigh it.", "The isomer shift is against a source in Pt, from the density at the nucleus by a straight line that is fitted to the measured shifts of 12 sites. It misses those by nearly a fifth of their range, so the shift isn't given as a value."]}, "run_times": {"this_property": ["r²SCAN single point with electric field gradients (13 atoms, 864 k-points): 64 s on 16 vCPUs (Intel Xeon).", "r²SCAN single point with electric field gradients on a coarser k-mesh as a check (13 atoms, 420 k-points): 2.0 min on 4 vCPUs (Intel Xeon).", "r²SCAN single point (13 atoms, 420 k-points): 38 s on 16 vCPUs (AMD EPYC).", "Together these used 35 vCPU-minutes."]}}